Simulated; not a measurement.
{"formula": "C12H14O5S", "space_group": "P-1", "property": "effective masses", "method": {"name": "r²SCAN+rVV10 without spin–orbit coupling or phonons, as the bare bands' conductivity masses, averaged over each edge's carriers at 300 K", "program": "The DFT code and BoltzTraP2 26.3.1"}, "notes": ["A carrier's mass is the harmonic mean over directions.", "The distance to the next band is the least at one k-point, among the states within 0.1 eV of the edge.", "A density-of-states mass gives the effective density of states at 300 K, and can lie under the conductivity mass where a band isn't parabolic.", "Values are capped at 50 mₑ. A heavier mass is only rough, and the interpolation's noise can make it far too light.", "Coordinates of k are in the reciprocal axes of the conventional cell.", "The remaining notes are on the crystal's structure and ground state.", "In a crystal of molecules, the gap in r²SCAN+rVV10 was typically 35 to 45% narrower than by G₀W₀ in our tests."], "structure": {"cell": {"a": 5.754, "b": 8.79, "c": 12.142, "alpha": 94.97, "beta": 104.48, "gamma": 104.49}, "sites": [["C", "2i", 0.0253, 0.3988, 0.1106], ["C", "2i", 0.0284, 0.3249, 0.2233], ["C", "2i", 0.2012, 0.2168, 0.9809], ["C", "2i", 0.2405, 0.5489, 0.1805], ["C", "2i", 0.2253, 0.3183, 0.0881], ["C", "2i", 0.23, 0.9206, 0.3727], ["C", "2i", 0.243, 0.4751, 0.2935], ["C", "2i", 0.2297, 0.2436, 0.2027], ["C", "2i", 0.2542, 0.5613, 0.4058], ["C", "2i", 0.4008, 0.0805, 0.8768], ["C", "2i", 0.442, 0.467, 0.1599], ["C", "2i", 0.4439, 0.3925, 0.2723], ["H", "2i", 0.1342, 0.7311, 0.7493], ["H", "2i", 0.1425, 0.6016, 0.9551], ["H", "2i", 0.1215, 0.8937, 0.2823], ["H", "2i", 0.2422, 0.671, 0.171], ["H", "2i", 0.248, 0.0418, 0.41], ["H", "2i", 0.225, 0.1199, 0.2065], ["H", "2i", 0.2411, 0.4831, 0.4706], ["H", "2i", 0.2778, 0.966, 0.881], ["H", "2i", 0.3273, 0.1197, 0.7957], ["H", "2i", 0.4147, 0.9029, 0.3835], ["H", "2i", 0.3899, 0.6111, 0.6629], ["H", "2i", 0.424, 0.6605, 0.4385], ["H", "2i", 0.4095, 0.926, 0.1137], ["H", "2i", 0.3922, 0.4772, 0.8655], ["O", "2i", 0.0029, 0.1513, 0.9086], ["O", "2i", 0.0326, 0.6216, 0.387], ["O", "2i", 0.1857, 0.1925, 0.5733], ["O", "2i", 0.2146, 0.8158, 0.5669], ["O", "2i", 0.4193, 0.1958, 0.9732], ["S", "2i", 0.0658, 0.7946, 0.4494]], "relaxed_in": "r²SCAN+rVV10", "starting_structure": "a measured one from the Crystallography Open Database"}, "values": {"electron_mass_mₑ": 9.5, "electron_masses_by_direction_mₑ": {"at 5° from b": 4.2, "at 20° from a": 15, "at 3° from the normal to the ab plane": "over 50"}, "electron_density_of_states_mass_mₑ": 7.2, "effective_density_of_conduction_states_at_300_K_per_cm3": 4.8e+20, "conduction_bottom_at": "zone-boundary point k = (0, 0.5, −0.5)", "distance_to_the_next_conduction_band_eV": 0.12, "hole_mass_mₑ": 7.4, "hole_masses_by_direction_mₑ": {"at 3° from b": 5.0, "at 19° from the normal to the ab plane": 5.5, "at 23° from a": "over 50"}, "hole_density_of_states_mass_mₑ": 7.1, "effective_density_of_valence_states_at_300_K_per_cm3": 4.8e+20, "valence_top_at": "zone-boundary point k = (0.5, −0.5, 0)", "distance_to_the_next_valence_band_eV": 0.01}, "ground_state": {"method": "r²SCAN+rVV10", "program": "dft", "energy_above_hull_meV_per_atom": 373, "magnetic_order": "none"}, "notes_on_the_results": {"notes": ["Electrons, whose edge lies at the zone-boundary point k = (0, 0.5, −0.5): 4.21 mₑ at 5° from b, 14.8 at 20° from a and 86 at 3° from the normal to the ab plane, with a harmonic mean of 9.47. Their density-of-states mass, with all bands and valleys, is 7.20 mₑ. At the edge's own wavevector, the next band lies 0.37 eV higher. Among the states within 0.1 eV of the edge, that vertical distance falls to about 0.12 eV.", "Holes, whose edge lies at the zone-boundary point k = (0.5, −0.5, 0): 4.97 mₑ at 3° from b, 5.46 at 19° from the normal to the ab plane and 55 at 23° from a, with a harmonic mean of 7.45. Their density-of-states mass, with all bands and valleys, is 7.12 mₑ. At the edge's own wavevector, the next band lies 0.09 eV lower. Among the states within 0.1 eV of the edge, that vertical distance falls to about 0.01 eV."], "on_the_method": {"known_error": "We have no test on crystals of molecules or on bands as narrow as its electrons' and holes', whose masses depend strongly on the functional, and whose real carriers often hop as small polarons."}}, "run_times": {"this_property": ["r²SCAN+rVV10 single point with band energies, 5 runs (64 atoms, 24 k-points): from 13 s (bands at 7 k-points) to 97 s (bands at 320 k-points) on 16 vCPUs (Intel Xeon), summing to 4.5 min.", "BoltzTraP2, band interpolation and Boltzmann transport (64 atoms, 8 bands, 311 irreducible k-points): 4 s on 4 vCPUs (AMD EPYC).", "Together these used 73 vCPU-minutes."]}}